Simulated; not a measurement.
{"formula": "Sc12RuAl3", "space_group": "P4/mmm", "property": "a calculation that gave no result", "of": {"calculation": "magnetocrystalline anisotropy", "settings": {"functional": "r2SCAN", "self-consistent": false}}, "method": {"name": "magnetocrystalline anisotropy, for the crystal as relaxed in r²SCAN", "program": "dft"}, "notes": ["The remaining notes are on the crystal's structure and ground state.", "r²SCAN can give a metal moments that are too large, or that the real one lacks, and can choose the wrong order."], "structure": {"cell": {"a": 4.478, "c": 17.079}, "sites": [["Sc", "1a", 0, 0, 0], ["Sc", "1b", 0, 0, 0.5], ["Sc", "2g", 0, 0, 0.2433], ["Sc", "4i", 0, 0.5, 0.1106], ["Sc", "4i", 0, 0.5, 0.3698], ["Ru", "1c", 0.5, 0.5, 0], ["Al", "1d", 0.5, 0.5, 0.5], ["Al", "2h", 0.5, 0.5, 0.2445]], "relaxed_in": "r²SCAN", "starting_structure": "a calculated one from the Alexandria database"}, "ground_state": {"method": "r²SCAN", "program": "dft", "energy_above_hull_meV_per_atom": 98, "magnetic_order": "ferrimagnetic"}, "notes_on_the_results": {"notes": ["The anisotropy is not settled, since the spins' response to spin–orbit coupling could not be solved."]}, "run_times": {"this_calculation": ["r²SCAN single point with force-theorem magnetic anisotropy, stopped by an error (16 atoms, 144 k-points, spin-polarised): 1.8 min on 16 vCPUs (Intel Xeon)."]}}